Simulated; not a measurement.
{"series": "CHCHC(CHC)CHC* → CCHC(CHC)CHC* + H*, on the clean faces of conductors", "what_changes": "the face", "about": "These values are gathered from the members' own records, and the series may have further members that aren't given here. A pair of members is compared in the methods that have both. The methods disagree on it if two put it in opposite orders, each by more than any stated margin, and it's otherwise too close to tell if one is within that margin. Signs are counted likewise. A percentage is null where the mean size is within the margin. Agreement between methods doesn't show that they're right.", "quantities": [{"quantity": "the reaction's energy, in eV", "methods_and_checks": ["Plane-wave PAW DFT. rev-vdW-DF2 made the structures and vibrations, from starts that learned potentials proposed, and r²SCAN+rVV10, optB88-vdW and RPBE are single points on those structures. optB88-vdW is close kin to rev-vdW-DF2, so their agreement shows little, and RPBE has no dispersion, so it binds large fragments too weakly. A star marks what is adsorbed. Each fragment is alone in its cell on a clean face, where a film that grows is crowded and rough. Energies are electronic, with no zero-point energy unless they say so. Against 9 binding energies of H, O and small molecules on Ru, Rh and Ir, derived from measurements, the mean absolute error was 0.33 eV (29% of the mean size) in rev-vdW-DF2, 0.49 (43%) in r²SCAN+rVV10, 0.33 (29%) in optB88-vdW and 0.29 (25%) in RPBE. In rev-vdW-DF2, all of them were too strong. RPBE's error is mostly that of NH₃ and two alkanes, which it binds too weakly or not at all. In rev-vdW-DF2, 7 differences between them of over 0.2 eV (0.61 on average) were 25% off, and 100% had the right sign. So rev-vdW-DF2 missed our pass mark (0.2 eV and 25%, with differences under 50% off and 85% right in sign). Trends between faces are barely tested. No measured case had a halogen, a precursor or a large ligand, or was on Mo or a compound."], "members": [{"member": "Co(0001)", "note": "CHCHC(CHC)CHC* changes the cell's moment by -5.2 μB in rev-vdW-DF2, but by -2.0 in r²SCAN+rVV10, so their magnetic states may differ. CCHC(CHC)CHC* changes the cell's moment by -6.0 μB in rev-vdW-DF2, but by -2.5 in r²SCAN+rVV10, so their magnetic states may differ.", "rev-vdW-DF2": 0.02, "r²SCAN+rVV10": 0.19, "optB88-vdW": 0.05, "RPBE": 0.09}, {"member": "Ni(111)", "rev-vdW-DF2": -0.01, "r²SCAN+rVV10": 0.12, "optB88-vdW": 0.02, "RPBE": 0.06}], "agreement": {"margin": 0.05, "all methods but RPBE": {"on_each_member's_sign": {"agree": 0, "disagree": 0, "too_close_to_tell": 2}, "on_each_pair's_order": {"agree": 0, "disagree": 0, "too_close_to_tell": 1}}, "all methods": {"on_each_member's_sign": {"agree": 0, "disagree": 0, "too_close_to_tell": 2}, "on_each_pair's_order": {"agree": 0, "disagree": 0, "too_close_to_tell": 1}}, "r²SCAN+rVV10 against rev-vdW-DF2": {"on_each_member's_sign": {"agree": 0, "disagree": 0, "too_close_to_tell": 2}, "on_each_pair's_order": {"agree": 0, "disagree": 0, "too_close_to_tell": 1}, "mean_difference": 0.15, "mean_absolute_difference_as_percent_of_the_mean_size": null, "mean_absolute_difference_in_changes_between_members_as_percent_of_their_mean_size": null}, "optB88-vdW against rev-vdW-DF2": {"on_each_member's_sign": {"agree": 0, "disagree": 0, "too_close_to_tell": 2}, "on_each_pair's_order": {"agree": 0, "disagree": 0, "too_close_to_tell": 1}, "mean_difference": 0.03, "mean_absolute_difference_as_percent_of_the_mean_size": null, "mean_absolute_difference_in_changes_between_members_as_percent_of_their_mean_size": null}, "RPBE against rev-vdW-DF2": {"on_each_member's_sign": {"agree": 0, "disagree": 0, "too_close_to_tell": 2}, "on_each_pair's_order": {"agree": 0, "disagree": 0, "too_close_to_tell": 1}, "mean_difference": 0.07, "mean_absolute_difference_as_percent_of_the_mean_size": null, "mean_absolute_difference_in_changes_between_members_as_percent_of_their_mean_size": null}}}, {"quantity": "the barrier, as the rise from the reactants to the highest of them, the top and the products, in eV", "methods_and_checks": ["Plane-wave PAW DFT. rev-vdW-DF2 made the structures and vibrations, from starts that learned potentials proposed, and r²SCAN+rVV10, optB88-vdW and RPBE are single points on those structures. optB88-vdW is close kin to rev-vdW-DF2, so their agreement shows little, and RPBE has no dispersion, so it binds large fragments too weakly. A star marks what is adsorbed. Each fragment is alone in its cell on a clean face, where a film that grows is crowded and rough. Energies are electronic, with no zero-point energy unless they say so. Against 15 barriers of small molecules on Ru, Rh, Ir and NiAl, derived from measurements (three are those of functionals that match molecular beams, one of them RPBE), the mean absolute error was 0.41 eV (46% of the mean size) in rev-vdW-DF2, 0.50 (55%) in r²SCAN+rVV10, 0.35 (39%) in optB88-vdW and 0.16 (18%) in RPBE. On average rev-vdW-DF2 put the 7 from the gas 0.56 eV (77%) too low, the 5 splittings on the surface 0.29 eV (31%) too low and the 3 recombinations 0.28 eV (22%) too high. In rev-vdW-DF2, 29 differences between them of over 0.2 eV (0.87 on average) were 58% off, and 86% had the right sign. So rev-vdW-DF2 missed our pass mark (0.2 eV and 25%, with differences under 50% off and 85% right in sign). RPBE met it. Trends between faces are barely tested. No measured case had a halogen, a precursor or a large ligand, or was on Mo or a silicide."], "members": [{"member": "Co(0001)", "note": "CHCHC(CHC)CHC* changes the cell's moment by -5.2 μB in rev-vdW-DF2, but by -2.0 in r²SCAN+rVV10, so their magnetic states may differ. CCHC(CHC)CHC* changes the cell's moment by -6.0 μB in rev-vdW-DF2, but by -2.5 in r²SCAN+rVV10, so their magnetic states may differ. The top changes the cell's moment by -6.1 μB in rev-vdW-DF2, but by -2.5 in r²SCAN+rVV10, so their magnetic states may differ.", "rev-vdW-DF2": 0.52, "r²SCAN+rVV10": 0.75, "optB88-vdW": 0.57, "RPBE": 0.62}, {"member": "Ni(111)", "rev-vdW-DF2": 0.6, "r²SCAN+rVV10": 0.6, "optB88-vdW": 0.64, "RPBE": 0.65}], "agreement": {"margin": 0.05, "all methods but RPBE": {"on_each_member's_sign": {"agree": 2, "disagree": 0}, "on_each_pair's_order": {"agree": 0, "disagree": 1}}, "all methods": {"on_each_member's_sign": {"agree": 2, "disagree": 0}, "on_each_pair's_order": {"agree": 0, "disagree": 1}}, "r²SCAN+rVV10 against rev-vdW-DF2": {"on_each_member's_sign": {"agree": 2, "disagree": 0}, "on_each_pair's_order": {"agree": 0, "disagree": 1}, "mean_difference": 0.115, "mean_absolute_difference_as_percent_of_the_mean_size": 20.5, "mean_absolute_difference_in_changes_between_members_as_percent_of_their_mean_size": 287.5}, "optB88-vdW against rev-vdW-DF2": {"on_each_member's_sign": {"agree": 2, "disagree": 0}, "on_each_pair's_order": {"agree": 1, "disagree": 0}, "mean_difference": 0.045, "mean_absolute_difference_as_percent_of_the_mean_size": 8.0, "mean_absolute_difference_in_changes_between_members_as_percent_of_their_mean_size": 12.5}, "RPBE against rev-vdW-DF2": {"on_each_member's_sign": {"agree": 2, "disagree": 0}, "on_each_pair's_order": {"agree": 0, "disagree": 0, "too_close_to_tell": 1}, "mean_difference": 0.075, "mean_absolute_difference_as_percent_of_the_mean_size": 13.4, "mean_absolute_difference_in_changes_between_members_as_percent_of_their_mean_size": 62.5}}}]}